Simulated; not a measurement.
{"formula": "Pb2ZrTiO6", "space_group": "R3m", "property": "point defect", "of": {"defect": "P on Ti's site"}, "method": {"name": "HSE06 supercell at one k-point, with the atoms relaxed from where r²SCAN left them after a search in PBEsol, and corrected for its size, with r²SCAN's changes of energy in a larger supercell of 130 atoms", "program": "VASP 6.6.1, with our DFT code for the band gap and the permittivities, and pydefect 0.10.1 for the correction", "known_error": "Twenty donors' levels were 0.13 eV from measured ones on average, but the eight deeper than 0.1 eV were 0.3 off and the worst 1.2; those tests had no larger supercell and no relaxation in the hybrid. This method failed a later check on impurities of many sorts, though it would have passed without the cases in Ge. It missed 11 of 52 measured levels, and we allowed at most a fifth. With each missed one put at a band edge, it was off by 17% of the gap on average, and a guess of mid-gap by 24%. That leaves out 54 more, which it hadn't settled or hadn't been run for. Of the 33 in hosts other than Ge it missed 2, and was off by 9%, against that guess's 24%."}, "notes": ["Charges from +1 to −1 were calculated, in a supercell of 60 atoms whose images lie 10.0 Å apart. There, at one mean-value k-point, away from Γ, VASP relaxed 13 defect structures with PBEsol, and then, with r²SCAN, the best at each charge that the defect held. A relaxation stops, often at its first step in the second functional, once it is predicted to gain under 4 meV more in the first or 8 meV in the second, and that gain is counted. One that runs out of steps may have up to 50 meV left. The size correction (after Kumagai and Oba) uses a static permittivity of 30 to 171 by axis.", "Only the nearest neighbours are listed, so longer bonds may be left out.", "In such a compound of Pb and Ti, HSE06's gap may be too wide as well as too narrow, and the levels' depths err with it.", "The remaining notes are on the crystal's structure and ground state.", "In a wide-gap oxide of Ti, V, Nb, Ta, Mo or W, the gap in r²SCAN is typically 0 to 15% below the measured edge of absorption, by our tests."], "caution": "Some of these results are doubtful; see the notes after them.", "values": {"host_band_gap_eV": 3.9, "stable_charges": null, "transition_levels": [{"charges": "+1/-1", "above_valence_band_eV": null, "below_conduction_band_eV": null}]}, "structure": {"cell": {"a": 5.735, "c": 14.245}, "sites": [["Pb", "3a", 0, 0, 0], ["Pb", "3a", 0, 0, 0.4975], ["Zr", "3a", 0, 0, 0.7296], ["Ti", "3a", 0, 0, 0.2297], ["O", "9b", 0.1667, 0.8333, 0.2936], ["O", "9b", 0.1768, 0.8232, 0.7987]], "relaxed_in": "r²SCAN", "starting_structure": "a calculated one from the Materials Project"}, "ground_state": {"method": "r²SCAN", "program": "our DFT code", "energy_above_hull_meV_per_atom": 31, "magnetic_order": "none"}, "notes_on_the_results": {"notes": ["VASP then relaxed the perfect cell and four of the defect's structures in HSE06, on the same lattice. The perfect cell's atoms moved by up to 0.03 Å, which gained 0.04 eV, and the defect's structures were given the same moves beforehand. The valence-band top is the perfect cell's highest level, moved by r²SCAN's step from its k-point to the true top. The gap of 3.90 eV is HSE06's by our DFT code on r²SCAN's structure, plus the 0.02 eV by which relaxing widened it at the cell's k-point. These values leave out spin–orbit coupling, which narrows the ground state's gap by 0.04 eV.", "The study in r²SCAN has these doubts. At a charge of −1, but for the move of the conduction-band bottom to HSE06's, electrons are bound hardly more deeply than in the perfect crystal, if at all, and may lie on the host. So that charge isn't counted. Whether a charge more negative than +1 is stable isn't known, since that turns on an energy that this method can't give. The hybrid started only from its structures, so a level beside a charge of −1 isn't settled here either.", "With r²SCAN, VASP also relaxed the states that are stable or nearly so in a larger supercell, of 130 atoms whose images lie 12.8 Å apart, and corrected them likewise. That changed their energies by +0.04 eV at +1, −0.08 eV at 0 and −0.07 eV at −1. HSE06 wasn't run in that cell, and its energies at those charges are given the same changes.", "As the Fermi level rises through the gap, the defect's charge seems to go from +1 to −1. (+1/−1) isn't settled, and came out 2.88 eV above the valence-band top and 1.02 eV below the conduction-band bottom. It takes more than one electron at once (negative U), and there the charge 0 lies 0.19 eV higher.", "Counting from the valence-band top, the study from r²SCAN's energies, in HSE06's gap of 3.88 eV on r²SCAN's structure, has (+1/−1) at 2.96 eV. Not all of that study's levels are settled.", "At a charge of +1, it has 6 O at 1.68 to 1.86 Å, where Ti had 6 O at 1.88 to 2.10 Å. At a charge of −1, it has 3 O at 1.61 to 1.66 Å, where Ti had 6 O at 1.88 to 2.10 Å (of which 3 O are now 2.64 to 2.73 Å away), and lies 0.6 Å off the site.", "The defect's own relaxation in HSE06 gained 0.04 eV at +1, 0.04 eV at 0 and 0.05 eV at −1.", "The following capture's numbers are only for information, and aren't settled, since one of its two states isn't counted as stable. At a charge of −1 the defect can capture a hole from the valence-band top, which frees 2.69 eV. The atoms then move, by 13.5 amu^½ Å in mass-weighted distance, and give 1.48 eV to phonons, so the emission peaks at 1.21 eV. Of that relaxation, 0.33 eV is the correction for the cell's size, mostly for the ions' polarisation beyond it. The motion and its forces are only those within the cell. By the forces that set off that motion, the phonons' mean energy is 70 meV, and so the Huang–Rhys factor is 21. That makes the band 0.76 eV wide at half its height in the cold, and 0.81 eV at 300 K. The two states' parabolas cross 0.25 eV up, which is the classical barrier to capture without light. Any error in HSE06's gap passes into these energies. This capture is at the level (0/−1), 2.69 eV above the valence-band top and 1.21 eV below the conduction-band bottom. That isn't among the levels above, since the state at a charge of 0 misses being stable by 0.19 eV where it comes nearest. In that state, with one unpaired electron and 92% of the atoms' spin on one Ti, it has 6 O at 1.68 to 1.85 Å, where Ti had 6 O at 1.88 to 2.10 Å.", "This defect has no settled list of stable charges in HSE06 or DD-RSH-CAM, so the functionals aren't compared on those, or on whether it has donor or acceptor levels. No level has a value in two of them. These results aren't independent: each hybrid starts from r²SCAN's structures and spins and tries no other charge, and r²SCAN takes HSE06's band edges.", "The remaining notes are on the crystal's structure and ground state.", "Another structure of this formula, one from the Materials Project in space group P4mm, lies 10 meV per atom below the crystal."]}, "run_times": {"this_property": ["Our DFT code, r²SCAN single point (10 atoms, 4×4×4 k-mesh): 6 s on 4 vCPUs (AMD EPYC).", "Our DFT code, HSE06 single point with band energies (10 atoms, 50 k-points, bands at 3 k-points): 34 s on 16 vCPUs (AMD EPYC).", "Our DFT code, r²SCAN single point with band energies (10 atoms, 5×5×5 k-mesh, bands at 4 k-points): 7 s on 4 vCPUs (AMD EPYC).", "Our DFT code, r²SCAN DFPT Γ-point phonons, permittivity and Born charges with their ground state (10 atoms, 4×4×4 k-mesh, further k-points of its own for the field's response): 17 s on 16 vCPUs (AMD EPYC).", "Our DFT code, r²SCAN DFPT Γ-point phonons with their ground state (10 atoms, 320 k-points): 36 s on 16 vCPUs (AMD EPYC).", "pydefect, finite-size charge corrections, 24 runs: 2 to 3 s each on 4 vCPUs, summing to 60 s.", "Its runs, timed or not, include those on the perfect crystal, and the semilocal search for the defect's structures."]}}